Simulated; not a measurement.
{"title": "HCl turning OH into H₂O, on bare IrO₂(110) (after 1 HCl)", "sort": "an anion's removal by an acid", "process": "chemical etching, by neutral molecules or atoms in a vacuum, with no ions, light or solvent", "equation": "*Ir + *OH + HCl(g) → *Ir–Cl + H₂O(g)", "notation": "A star marks an atom that is bound to the rest of the solid, a dot a dangling bond, and (g) one molecule or atom in the gas. A cation is written with every halogen that touches it, shared ones included, and without its other anions, so that isn't its valence.", "surface": "bare IrO₂(110). The surface had already been through *Ir + *O + HCl(g) → *Ir–Cl + *O–H. Each earlier step gave the lowest such product that a search found, whatever its barrier.", "molecules": ["HCl, hydrogen chloride"], "series": [{"series": "A molecule parts over two of the surface's atoms (the etchant: HCl; the proton's relay: none; the earlier steps: 1 × HCl on one anion; the atoms to which its halves are drawn: a cation and OH)", "what_changes": "the surface and its site", "here": "bare IrO₂(110); Ir and OH"}, {"series": "A molecule parts over two of the surface's atoms (the etchant: HX; the proton's relay: none; the surface: bare IrO₂(110); the earlier steps: 1 × HX on one O; the atoms to which its halves are drawn: Ir and OH)", "what_changes": "the halogen X", "here": "Cl"}], "method": {"slab": "The slab was cut from the bulk crystal, with 3 trilayers. The lowest is held at the bulk's places. For this record DFT relaxed all but the 36 held atoms of the slab's 110 (Ir₃₆HO₇₂Cl), in a periodic cell of 11.40 by 11.40 Å at 113° (1.20 nm²) that is 25 Å high.", "dft": "Plane-wave PAW DFT, with a cutoff of 570 eV (around which the plane waves fade out), a 3×3 mesh of k-points centred on Γ, Gaussian smearing of 0.2 eV and a dipole correction. Each gas is one molecule in a box, at the same cutoff. Structures were converged on r²SCAN+rVV10's own forces, to 0.03 eV/Å unless a doubt says otherwise, by our optimiser, in which a learned potential only chooses the next point. Each energy is then a single point with a search for lower electronic states, magnetic ones included. The values in rev-vdW-DF2 and RPBE are such single points on r²SCAN+rVV10's structures, and not those methods' own minima or saddles. RPBE has no dispersion term, so can put a state that dispersion binds, as it does a large adsorbed molecule, far too high.", "search": "Paths were searched with the potential PET-MAD (PET-MAD-S 1.6, learned from r²SCAN without spin), with D3(BJ) added. From 3 choices of reacting atoms it relaxed 80 poses with the bonds half made, tried to climb from 8 of them to saddles, and drove the bonds from 10 other starts, and found 10 paths, repeats included. The choices were of these sorts: over two bonded atoms; over two atoms that aren't bonded. One of the lowest paths was then tried in DFT. A lower path, or another reaction altogether, may exist. Any barrier between the gas and the path's start wasn't searched for in DFT. Beside those counts, a second search from 26 new starts, with another learned potential, offered DFT no further path. The lowest product was also sought by a second search, from new starts.", "zero_point_terms": "They are harmonic, from the vibrations of 19 atoms at and around the reacting bonds, with all the others held."}, "known_errors": ["This sort of step hasn't been checked against measurements. Where 17 saddles from the same search were set against experiments, mostly for small molecules on silicon and metals, r²SCAN+rVV10's energy from the gas was off by 0.38 eV on average (70% of their mean size), and too low in 16. In a related check of 14 measured bonds of H, O, Cl and I atoms to metals, r²SCAN+rVV10 overbound by a mean 12% (28% in the four with a halogen), where RPBE erred by 5%.", "In a random 44 steps with a whole barrier, a harder search from another seed moved that by a mean 0.04 eV (3%), and lowered no highest saddle by over 0.05 eV, but in two it found only a barrier 0.3 or 0.5 eV (5 or 48%) higher. Of eight with a partial or stray path, it lowered one by 1.05 eV (75% of those barriers' mean). Of 11 with no barrier, it gave a saddle in one. ", "Energies are electronic ones, extrapolated to no smearing, with no zero-point, thermal or entropy terms and no spin–orbit coupling. They hold for this slab and coverage, and the slab's size wasn't varied for this case.", "A surface that earlier steps prepared may not be in its lowest form. "], "doubts": ["Some of these results are doubtful; see the notes after them."], "reacting_bonds": {"mechanism_searched": "The molecule's Cl goes to Ir. Its H goes to OH, which leaves as H₂O.", "site_and_mechanism": "over two atoms that aren't bonded", "bonds_to_form": ["Ir79–Cl111", "O103–H112"], "bonds_to_break": ["Cl111–H112"], "bonds_free_to_break_or_stay": ["O103–Ir85", "O103–Ir87"]}, "outcome": "No barrier was found along this path. DFT followed it downhill to the reacted state. It starts 0.26 eV below the reactants apart, with the gas's nearest atom 2.8 Å from one of the surface's. The step's largest rise is from the path's end to the products apart.", "values": [{"quantity": "barrier from the path's start to its end", "definition": "No saddle was found, in r²SCAN+rVV10. The other methods didn't test that.", "eV": {"r²SCAN+rVV10": 0.0}}, {"quantity": "largest rise", "definition": "Each method's own largest rise from one state to a later one, between the reactants and the products, among the states that it calculated. In r²SCAN+rVV10 it's from the path's end to the products apart. In r²SCAN+rVV10 its surface after the step lies 1.11 eV above the lowest product found, so a better way to the gas may need up to that much less.", "eV": {"r²SCAN+rVV10": 2.72, "rev-vdW-DF2": 2.28, "RPBE": 1.53}, "agreement": "The slab's 2 methods with dispersion span 0.44 eV, or 16% of r²SCAN+rVV10's value.", "zero_point_term_to_add_eV": {"r²SCAN+rVV10": -0.15}}, {"quantity": "reaction energy", "definition": "The energy of the products apart less that of the reactants apart. It's negative where the step releases energy. The surface after was relaxed from this path's end, and may not be in its lowest form.", "eV": {"r²SCAN+rVV10": 0.87, "rev-vdW-DF2": 0.7, "RPBE": 0.55}, "agreement": "The slab's 2 methods with dispersion agree on the sign, and span 0.17 eV, or 20% of r²SCAN+rVV10's value. RPBE, without dispersion, has the same sign as r²SCAN+rVV10.", "zero_point_term_to_add_eV": {"r²SCAN+rVV10": 0.0}}, {"quantity": "reaction energy to the lowest product found", "definition": "The same equation's energy, to the lowest product of a separate search over sites and conformers, which a learned potential proposed and DFT relaxed. No path to that product was calculated. This case's series take this value. Its route or site: over two atoms that aren't bonded. In it Ir79 is bonded to O67, O101, O100, O93, O91 and Cl111; Ir85 is bonded to O104, O91, O97, O74, O73 and Cl109; Ir87 is bonded to O105, O93, O99, O75, O73 and Cl109; Cl111 is bonded to Ir79. The lowest product also has Ir85–Cl109 and Ir87–Cl109 formed, and Ir83–Cl109 parted, which its energy includes.", "eV": {"r²SCAN+rVV10": -0.24, "rev-vdW-DF2": -0.22, "RPBE": -0.15}, "agreement": "The slab's 2 methods with dispersion agree on the sign, and span 0.02 eV, or 8% of r²SCAN+rVV10's value. RPBE, without dispersion, has the same sign as r²SCAN+rVV10."}, {"quantity": "reaction energy before anything leaves", "definition": "The energy of the path's end less that of the reactants apart.", "eV": {"r²SCAN+rVV10": -1.85, "rev-vdW-DF2": -1.59, "RPBE": -0.98}, "agreement": "The slab's 2 methods with dispersion agree on the sign, and span 0.26 eV, or 14% of r²SCAN+rVV10's value. RPBE, without dispersion, has the same sign as r²SCAN+rVV10.", "zero_point_term_to_add_eV": {"r²SCAN+rVV10": 0.14}}, {"quantity": "desorption energy of what leaves", "definition": "The energy of the products apart less that of the path's end. It includes the surface's relaxation afterwards, and no barrier to it was searched for. In r²SCAN+rVV10 its surface after the step lies 1.11 eV above the lowest product found, so a better way to the gas may need up to that much less.", "eV": {"r²SCAN+rVV10": 2.72, "rev-vdW-DF2": 2.28, "RPBE": 1.53}, "agreement": "The slab's 2 methods with dispersion agree on the sign, and span 0.44 eV, or 16% of r²SCAN+rVV10's value. RPBE, without dispersion, has the same sign as r²SCAN+rVV10.", "zero_point_term_to_add_eV": {"r²SCAN+rVV10": -0.15}}], "notes": ["In rev-vdW-DF2 the atoms' moments differ much from r²SCAN+rVV10's in the surface after the step.", "In RPBE the atoms' moments differ much from r²SCAN+rVV10's in the surface after the step."], "states": {"about": "All of these are r²SCAN+rVV10's, unless a key names another method. An atom's number is its place in the cell, and a bonded neighbour is any atom within about 1.3 times the sum of the covalent radii, which at a saddle can be a mere contact. Energies count from the surface before the step, with any arriving gas far away. Stiff vibrations are the harmonic ones above 1300 cm⁻¹, of the atoms around the reacting bonds alone. Atoms' moments are Hirshfeld's. Where a molecule has no bound empty level, its LUMO is a state of its box. A d band's centre is taken from 10 eV below the Fermi level to 5 eV above. The dipole is the whole cell's, and is positive where its positive end is on top.", "in_order": [{"state": "the surface before the step", "is": "a minimum", "lengths_Å": {"O103–Ir85": 2.07, "O103–Ir87": 2.07}, "stiff_vibrations_per_cm": [3489], "bonded_neighbours_Å": {"Ir79": "O67 1.93, O100 1.99, O101 1.99, O93 2.00, O91 2.00", "Ir85": "O104 1.94, O97 1.95, O91 1.96, O74 1.98, O73 2.02, O103 2.07", "Ir87": "O105 1.94, O99 1.95, O93 1.96, O75 1.98, O73 2.02, O103 2.07", "O103": "H110 0.98, Ir85 2.07, Ir87 2.07"}, "bader_charges_e": {"Ir79": 1.63, "Ir85": 1.88, "Ir87": 1.88, "O103": -1.06}, "work_function_eV": 6.19, "d_band_centres_from_the_fermi_level_eV": {"Ir79": -2.06, "Ir85": -1.91, "Ir87": -1.91}, "dipole_e_Å": -0.09}, {"state": "the arriving gas", "is": "a molecule of HCl", "lengths_Å": {"Cl111–H112": 1.28}, "stiff_vibrations_per_cm": [2973], "bonded_neighbours_Å": {"Cl111": "H112 1.28", "H112": "Cl111 1.28"}, "bader_charges_e": {"Cl111": -0.29, "H112": 0.29}, "homo_lumo_gap_eV": {"r²SCAN+rVV10": 7.77}}, {"state": "the path's start", "is": "no minimum, but the point from which DFT's free relaxation began, as the potential's search placed it", "energy_eV": -0.26, "lengths_Å": {"Ir79–Cl111": 3.83, "O103–H112": 2.75, "Cl111–H112": 1.28, "O103–Ir85": 2.07, "O103–Ir87": 2.07}}, {"state": "the path's end", "is": "a minimum", "energy_eV": -1.85, "lengths_Å": {"Ir79–Cl111": 2.32, "O103–H112": 1.01, "Cl111–H112": 2.07, "O103–Ir85": 2.18, "O103–Ir87": 2.18}, "stiff_vibrations_per_cm": [1508, 2751, 2882], "bonded_neighbours_Å": {"Ir79": "O67 1.99, O91 2.00, O93 2.00, O101 2.00, O100 2.00, Cl111 2.32", "Ir85": "O104 1.94, O91 1.95, O97 1.95, O74 1.95, O73 2.03, O103 2.18", "Ir87": "O105 1.94, O93 1.95, O99 1.95, O75 1.95, O73 2.03, O103 2.18", "O103": "H112 1.01, H110 1.02, Ir85 2.18, Ir87 2.18", "Cl111": "Ir79 2.32", "H112": "O103 1.01"}, "bader_charges_e": {"Ir79": 1.69, "Ir85": 1.82, "Ir87": 1.82, "O103": -1.17, "Cl111": -0.48, "H112": 0.64}, "work_function_eV": 6.14, "dipole_e_Å": -0.07}, {"state": "the surface after the step", "is": "a minimum", "lengths_Å": {"Ir79–Cl111": 2.26}, "bonded_neighbours_Å": {"Ir79": "O67 2.00, O101 2.00, O93 2.00, O100 2.00, O91 2.00, Cl111 2.26", "Ir85": "O104 1.94, O91 1.95, O97 1.95, O74 2.00, O73 2.01", "Ir87": "O105 1.94, O99 1.95, O93 1.95, O75 2.00, O73 2.01", "Cl111": "Ir79 2.26"}, "bader_charges_e": {"Ir79": 1.73, "Ir85": 1.66, "Ir87": 1.66, "Cl111": -0.4}, "moments_muB": {"cell": 0.35, "Ir79": -0.1, "Ir85": 0.14, "Ir87": 0.14, "Cl111": -0.02}, "work_function_eV": 6.59, "dipole_e_Å": -0.37}, {"state": "the leaving gas", "is": "a molecule of H₂O", "lengths_Å": {"O103–H112": 0.96}, "stiff_vibrations_per_cm": [1642, 3811, 3911], "bonded_neighbours_Å": {"O103": "H112 0.96, H110 0.96", "H112": "O103 0.96"}, "bader_charges_e": {"O103": -1.14, "H112": 0.57}, "homo_lumo_gap_eV": {"r²SCAN+rVV10": 7.22}}]}, "structures": {"about": "Positions in Å of the reacting groups and the atoms that hold them, with the vacuum along +z. The minima and saddles are r²SCAN+rVV10's. The slab is periodic in its plane, so two bonded atoms may be printed a cell apart.", "the path's start": "O67 7.96 6.23 11.58; O73 9.58 8.67 12.35; O74 12.22 6.90 12.32; O75 6.94 10.42 12.32; Ir79 7.84 6.05 13.50; Ir85 10.94 7.78 13.54; Ir87 8.24 9.58 13.55; O91 9.83 6.17 13.62; O93 7.19 7.93 13.63; O97 12.00 9.41 13.48; O99 9.34 11.18 13.48; O100 5.85 5.92 13.53; O101 8.48 4.16 13.53; O103 9.60 8.68 14.83; O104 12.25 6.93 14.71; O105 6.96 10.46 14.71; H110 10.05 9.37 15.36; Cl111 8.13 6.79 17.25; H112 9.08 7.65 17.33", "the path's end": "O67 7.86 6.08 11.57; O73 9.58 8.66 12.36; O74 12.22 6.90 12.31; O75 6.94 10.42 12.31; Ir79 7.83 6.05 13.56; Ir85 10.95 7.74 13.53; Ir87 8.20 9.58 13.53; O91 9.83 6.15 13.55; O93 7.16 7.93 13.55; O97 11.99 9.39 13.49; O99 9.32 11.17 13.49; O100 5.84 5.90 13.53; O101 8.47 4.15 13.53; O103 9.57 8.65 14.96; O104 12.23 6.90 14.72; O105 6.93 10.44 14.72; H110 10.05 9.36 15.51; Cl111 7.97 6.25 15.87; H112 9.10 7.95 15.51"}, "notes_on_the_results": {"doubts": ["This thin slab shears by about 0.2 Å across its rows, which a thick one may not."]}, "run_times": ["search for the lowest product with the learned potential PET-MAD and D3(BJ), 2 runs (110 to 112 atoms): 226 to 261 s each on 16 vCPUs (AMD EPYC, Intel Xeon).", "r²SCAN+rVV10 relaxation, with the learned potential PET-MAD choosing the steps, 10 runs (108 to 112 atoms): 140 to 591 s each on 16 vCPUs (AMD EPYC, Intel Xeon).", "r²SCAN+rVV10 single point, with a search for lower electronic states, 12 runs (108 to 112 atoms): 1,217 to 4,630 s each on 16 vCPUs (AMD EPYC, Intel Xeon).", "r²SCAN+rVV10 relaxation of a molecule in the DFT code, with the learned potential PET-MAD choosing the steps, 2 runs (2 to 3 atoms): 14 to 22 s each on 8 vCPUs (AMD EPYC, Intel Xeon).", "r²SCAN+rVV10 single point of a molecule in the DFT code, with a search for lower electronic states, 2 runs (2 to 3 atoms): 14 to 32 s each on 8 vCPUs (AMD EPYC, Intel Xeon).", "relaxations with the learned potential PET-MAD and D3(BJ), 2 runs (109 to 110 atoms): 167 to 177 s each on 8 vCPUs (AMD EPYC).", "search for the step's paths with the learned potential PET-MAD and D3(BJ) (112 atoms): 829 s on 16 vCPUs (AMD EPYC).", "starts for a second search with the learned potential PET-MAD and D3(BJ) (112 atoms): 213 s on 8 vCPUs (Intel Xeon).", "searches for saddles and their ends with a learned potential, and not DFT (112 atoms): 64 s on one shared H100.", "r²SCAN+rVV10 search for saddles and their ends in the DFT code, with the learned potential PET-MAD choosing the steps (112 atoms): 2,635 s on 16 vCPUs (Intel Xeon).", "first guesses at the step's saddles with the learned potential PET-MAD and D3(BJ) (112 atoms): 331 s on 16 vCPUs (AMD EPYC).", "relaxations with a learned potential, and not DFT (109 atoms): 17 s on one shared H100.", "checks of the proposed structures with the learned potential PET-MAD and D3(BJ) (112 atoms): 56 s on 8 vCPUs (AMD EPYC).", "rev-vdW-DF2 single point, with a search for lower electronic states, 2 runs (109 to 110 atoms): 391 to 530 s each on 16 vCPUs (AMD EPYC).", "RPBE single point, with a search for lower electronic states, 2 runs (109 to 110 atoms): 407 to 1,151 s each on 16 vCPUs (AMD EPYC, Intel Xeon).", "rev-vdW-DF2 single point of a molecule in the DFT code, with a search for lower electronic states, 2 runs (2 to 3 atoms): 11 to 23 s each on 8 vCPUs (AMD EPYC).", "RPBE single point of a molecule in the DFT code, with a search for lower electronic states, 2 runs (2 to 3 atoms): 6 to 15 s each on 8 vCPUs (AMD EPYC).", "rev-vdW-DF2 single points on 2 structures in the DFT code, with a search for lower electronic states (112 atoms): 878 s on 32 vCPUs (AMD EPYC 9755).", "RPBE single points on 2 structures in the DFT code, with a search for lower electronic states (112 atoms): 824 s on 32 vCPUs (AMD EPYC 9755).", "r²SCAN+rVV10 force constants by finite differences in the DFT code, 3 runs (109 to 112 atoms): 3,787 to 7,848 s each on 16 vCPUs (AMD EPYC, AMD EPYC 9R45, Intel Xeon).", "r²SCAN+rVV10 force constants by finite differences in the DFT code, 2 runs (2 to 3 atoms): 23 to 71 s each on 8 vCPUs (AMD EPYC)."]}